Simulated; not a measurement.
{"material": "rutile TiO₂ with 1 In for Ti and 1 Ta for Ti in 8 formula units, in the lowest arrangement found, stress-free", "wanted": "its permittivity, soft modes and gap, as a capacitor's dielectric", "series": ["rutile TiO₂ with 1 M for Ti and 1 Ta for Ti in 8 formula units, in the lowest arrangement found, stress-free: M changes", "rutile TiO₂ with 1 In for Ti in 8 formula units, made neutral, in the lowest arrangement found, stress-free: what makes it neutral changes", "rutile TiO₂ with 1 In for Ti and 1 M for Ti in 8 formula units, in the lowest arrangement found, stress-free: M changes", "rutile TiO₂ with n times 1 In for Ti and 1 Ta for Ti, in the lowest arrangement found, stress-free: the share changes"], "method": "Plane-wave PAW DFT in VASP 6.6.1 (a patched build, r10), at 0 K and without spin, in a neutral periodic cell, Ti₆InTaO₁₆. It has a cutoff of 600 eV, mostly the GW potentials, a correction for Pulay stress, and 16 k-points, moved a quarter of a step off Γ. The learned potential PET-MAD relaxed all 4 distinct arrangements of the added and missing atoms. It then searched for distortions from 37 shaken starts, and PBEsol relaxed its lowest 3 minima and went on from the lowest. As the cell repeats, its added In and Ta atoms form endless rows of sites under 4.7 Å apart. Each functional relaxed the atoms and the lattice itself, and went on downhill wherever a vibration at Γ was unstable, alone or with a strain, whose stiffness was taken from the learned potential. So only distortions with this cell's period were tried. PBEsol then relaxed the cell again from the forms into which a field of 1 MV/cm, in any functional, had switched it while storing under a quarter of its work. None ended in another form of this phase that was clearly lower. Force constants are by central differences: along all 69 directions in PBEsol, and along the soft and polar ones (16 in r²SCAN+rVV10 and 19 in the LDA) in the others, with PBEsol's between the rest. Optical permittivities and Born charges are by perturbation theory, which VASP doesn't have for meta-GGAs. So each permittivity that is labelled r²SCAN+rVV10 has that functional's structure and forces, but PBEsol's optical part and Born charges on that structure. For fields of 1 MV/cm, the atoms are relaxed at fixed strain under the field's forces on their zero-field Born charges, with the symmetry that the field leaves. Gaps are on a finer mesh through Γ. A hybrid's is for the r²SCAN+rVV10 structure, as PBEsol's gap there plus the hybrid's change from it on a coarse mesh. The dielectric-dependent hybrid is PBE0 with its share of exact exchange set to 1 over PBEsol's mean optical permittivity there.", "definitions": "Permittivities are relative and at fixed strain, for one domain with classical ions at 0 K, and have no part from moving walls, hopping defects or carriers. a, b and c are the conventional axes of the ideal rutile structure, as this cell deforms them. Where it shears them, values along a, b and c are along the three perpendicular directions that lie nearest to them. A mean is a third of the trace. A numerical range is for every force constant being 0.1 eV/Å² stiffer or softer, and a permittivity is given as over a value where a direction that carries a dipole is too flat to resolve. The permittivity between two fields is the change in electric displacement over the change in field, each applied to the relaxed cell. An axis's soft mode is the lowest transverse vibration that gives at least a tenth of the ions' permittivity along it, or else the one that gives most. Where several give about a tenth, a slight change in the forces can change which that is. A negative frequency is an imaginary one. A polar distortion is one that allows a polarisation which the ions on their ideal sites wouldn't, and may be only a dopant's off-centring. Shifts are from the nearest ideal sites, less the anions' mean shift. Their polarisation has no part from the electrons, and includes that of the atoms that move around a dopant or vacancy, which isn't ferroelectricity. Space groups hold within 0.012 Å, and coordinations are Hoppe's effective ones. A cell's framework is the bonds of the cations on Ti's sites, up to 1.3 times each one's mean length. The cell counts as its phase while it keeps most of the ideal framework's bonds, gains few others, and keeps roughly its shape, so it may be tilted, distorted, or rebuilt around a dopant.", "known_errors": ["Against measurements, where the first method is judged by marks that were set beforehand. In these checks alone, a cell with any polar distortion counts as having a 1/ε of 0, since none of the measured crystals is ferroelectric.", "1/ε of rutile, anatase, SnO₂ and GeO₂ at room temperature, in r²SCAN+rVV10, PBEsol and the LDA: 7 values are off by a mean 27%, 31% and 21%, or with signs −23%, −31% and −19% (mark 20%). That misses.", "1/ε of rutile, titanates and BaZrO₃ under 50 K, in r²SCAN+rVV10, PBEsol and the LDA: 6 values are off by a mean 32%, 49% and 31%, or with signs −27%, −49% and −2.7% (mark 20%). That misses.", "1/ε between undoped oxides or their axes, in r²SCAN+rVV10, PBEsol and the LDA: 20 changes are off by 23%, 24% and 26% of their mean size (mark 50%); the sign is right in 20, 20 and 20 of 20 (mark 80%). That passes. Scored again afterwards, with each polar cell's own permittivity: 20 changes are off by 24%, 26% and 26% of their mean size; the sign is right in 20, 19 and 20 of 20.", "1/ε with doping or alloying, in rutile, perovskites and MgO, where Al in rutile has only a sign, in r²SCAN+rVV10, PBEsol and the LDA: 7 changes are off by 132%, 122% and 136% of their mean size (mark 50%); the sign is right in 8, 5 and 7 of 10 (mark 80%). That misses. Scored again afterwards, with each polar cell's own permittivity: 7 changes are off by 62%, 72% and 63% of their mean size; the sign is right in 8, 6 and 7 of 10.", "SrTiO₃'s permittivity between ±1 MV/cm at room temperature, from a fit that is probably extrapolated, and which of two directions in rutile a field lowers more, in r²SCAN+rVV10, PBEsol and the LDA: 1 value is off by 39%, 54% and 17%, or with signs 39%, 54% and 17% (mark 30%); the sign is right in 1, 1 and 1 of 1 (mark 100%). That misses.", "Undoped oxides' soft modes at room temperature, in r²SCAN+rVV10, PBEsol and the LDA: 11 values are off by a mean 17%, 27% and 15%, or with signs −14%, −27% and −9% (mark 15%). That misses.", "Undoped oxides' lattice constants at room temperature, in r²SCAN+rVV10, PBEsol and the LDA: 12 values are off by a mean 0.2%, 0.3% and 1.2%, or with signs −0.2%, −0.3% and −1.2% (mark 0.5%). That passes.", "Undoped oxides' optical permittivity, which for the first method is PBEsol's on its structure, in r²SCAN+rVV10, PBEsol and the LDA: 7 values are off by a mean 15%, 16% and 15%, or with signs 15%, 16% and 15% (mark 10%). That misses.", "Undoped oxides' gaps, mostly optical ones, in HSE06, the dielectric-dependent hybrid, r²SCAN+rVV10, PBEsol and the LDA: 18 values are off by a mean 8%, 6%, 29%, 42% and 40%, or with signs −2.6%, 3.0%, −29%, −42% and −40% (mark 10%); 11 changes are off by 38%, 20%, 38%, 48% and 43% of their mean size (mark 50%); the sign is right in 10, 11, 10, 9 and 10 of 11 (mark 80%). That passes.", "Undoped rutile TiO₂ is much too soft here. Its permittivity in r²SCAN+rVV10 is about 270 along a and 440 along c, against a measured 90 and 167 at room temperature, and 115 and 251 at 4 K (Samara and Peercy). So it probably turns polar too readily with strain or dopants. In PBEsol even the stress-free crystal distorts, by its vibration at (½, ½, ¼), which the real one doesn't.", "A ferroelectric cell's permittivity is that of one frozen domain. So a dopant or strain that makes it more polar can lower it here, and yet raise it at room temperature, by bringing the Curie point nearer. No such permittivity has a check against measurements.", "A finer k-mesh moved a soft mode's force constant by up to 0.1 eV/Å² in rutile, anatase and SrTiO₃, which is about 3% of a permittivity of 100, and 30% of one of 1,000. Equivalent axes can differ by as much. Four cases were repeated whole on finer meshes, which moved their gaps by under 1%.", "In the first 63 repeats in Quantum ESPRESSO, with other potentials, PBEsol's 1/ε differed by a median 3%. Soft crystals differed more: KTaO₃'s permittivity was about 330 here and 2,500 there, and BaO's 109 and 75.", "A doped cell is one arrangement, and not an average over them. So the arrangement, and the cell's shape, can decide the sign of a change, and of a trend with the share.", "The learned potential slightly favours polar forms. Of the first 135 cells that were searched again from another seed, two ended lower, by 1 and 4 meV per formula unit. "], "doubts": ["Some of these results are doubtful; see the notes after them."], "principal_static_permittivities": {"PBEsol": [110, 126, 253], "LDA": [110, 136, 457]}, "its_share_of_the_ions'_permittivity": {"PBEsol": [0.31, 0.23, 0.44], "LDA": [0.43, 0.43, 0.37]}, "the_cell's_lowest_and_highest_optical_vibration_per_cm": {"PBEsol": [39, 826]}, "gap_eV": {"PBEsol": 2.05, "LDA": 2.0, "HSE06": 3.59, "dielectric-dependent hybrid": 3.34}, "dielectric-dependent_hybrid's_share_of_exact_exchange": 0.145, "space_group": {"r²SCAN+rVV10": "P1, with a polar distortion", "PBEsol": "P1, with a polar distortion", "LDA": "Cm, with a polar distortion"}, "a_b_c_A": {"PBEsol": [4.666, 4.665, 2.998], "LDA": [4.618, 4.618, 2.977]}, "angles_deg": {"PBEsol": [89.9, 90.0, 90.7], "LDA": [90.0, 90.0, 90.4]}, "volume_per_formula_unit_A3": {"PBEsol": 32.63, "LDA": 31.75}, "polarisation_of_the_ions'_shifts_by_formal_charges_uC_per_cm2": {"PBEsol": 6.0, "LDA": 4.0}, "changes": {"from": "rutile TiO₂, stress-free", "the gap, in eV": {"PBEsol": 0.18, "LDA": 0.16, "HSE06": 0.19, "dielectric-dependent hybrid": 0.34, "methods_agree_on_the_sign": "yes"}}, "second_code": {"method": "PBEsol in Quantum ESPRESSO 7.5, with PseudoDojo's norm-conserving potentials at 100 Ry, on VASP's PBEsol structure and k-points. It has its own optical permittivity, Born charges and forces, with the ions free only along VASP's responses to fields. A negative inverse means that this structure is unstable there.", "1000_over_each_principal_static_permittivity": {"VASP": [3.9, 8.0, 9.1], "Quantum ESPRESSO": [4.3, 7.8, 8.7]}, "its_pressure_less_VASP's_GPa": -0.7}, "notes_on_the_results": {"doubts": ["In r²SCAN+rVV10 and the LDA a vibration that carries a dipole is so soft that the static permittivity along a (the most polarisable axis in PBEsol) is uncertain by more than 20%.", "The functionals end in different space groups, which adds to their differences.", "In PBEsol and the LDA a field of 1 MV/cm seems to switch the cell to another polarisation or form, so the permittivity between the fields includes that jump, and may not be reversible.", "In r²SCAN+rVV10, PBEsol and the LDA the cell is polar, so its permittivity may be a frozen ferroelectric's, and far from that at room temperature."]}, "run_times": ["a search with the learned potential PET-MAD, 3 runs (24 atoms): 80 to 105 s each on 16 vCPUs (Intel Xeon).", "PBEsol permittivity and Born charges by perturbation theory in Quantum ESPRESSO (24 atoms): 3,871 s on 16 vCPUs (AMD EPYC).", "PBEsol forces on displaced atoms in Quantum ESPRESSO, 3 runs (24 atoms): 809 to 886 s each on 16 vCPUs (AMD EPYC).", "a search with the learned potential PET-MAD (24 atoms): 81 s on 32 vCPUs (AMD EPYC)."]}